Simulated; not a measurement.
{"fragment": "SiHI", "formula": "SiHI", "face": "MnP-type RhSi(011)", "about": "Part of a network of reactions for the thermal atomic layer deposition of RhSi on itself. The slab was cut from the crystal at rev-vdW-DF2's lattice (a = 5.570, b = 3.107, c = 6.393 Å), and is 7.0 Å thick, with its lowest 50% of atoms held and Si outermost. In rev-vdW-DF2 it had the lowest surface energy of 38 endings of 9 low-index faces that aren't polar, each in its smallest cell, at chemical potentials midway between those of the film's equilibria with its two neighbouring solids. In rev-vdW-DF2's tests of this slab with Cl, CO and an adatom, a finer k-mesh than the energies' moved an energy of adsorption by up to 0.02 eV (1.2%), and more held layers by 0.05 eV (3.8%), where the percentages are of those energies' mean size. The film is taken to be this form of the crystal, though it may grow in another, or be amorphous.", "method": "Plane-wave PAW DFT. rev-vdW-DF2 made the structures and vibrations, from starts that learned potentials proposed, and r²SCAN+rVV10, optB88-vdW and RPBE are single points on those structures. optB88-vdW is close kin to rev-vdW-DF2, so their agreement shows little, and RPBE has no dispersion, so it binds large fragments too weakly. A star marks what is adsorbed. Each fragment is alone in its cell on a clean face, where a film that grows is crowded and rough. Energies are electronic, with no zero-point energy unless they say so. The slab is Rh48Si48, with its lowest 48 atoms held, in a cell of 1.58 nm² by 22.5 Å, with a dipole correction. Its k-mesh is 2×2 shifted for structures and 2×2 shifted for energies, which are extrapolated from a Gaussian smearing of 0.2 eV. Each energy had a search for lower electronic states. rev-vdW-DF2's also tested for a magnet, and the other methods have spin only where it found one. Free molecules and solids were relaxed in rev-vdW-DF2 too, in cells and meshes of their own, and each method has one cutoff for them and the slab. Atoms count as bonded within 1.22 times the sum of their covalent radii plus 0.1 Å, and hollows of different stacking aren't told apart. Wavenumbers are with the slab held still, so by the reduced mass the stretch of a bond to one of its atoms is too low, by up to about half where that atom is much the lighter.", "search": "The learned potential PET-MAD relaxed 40 starts, which were made by docking it at random sites. It then tried 16 changes to the lowest. Another learned potential relaxed 96 more starts. DFT relaxed 5 of the proposed structures.", "known_errors": ["Against 9 binding energies of H, O and small molecules on Ru, Rh and Ir, derived from measurements, the mean absolute error was 0.33 eV (29% of the mean size) in rev-vdW-DF2, 0.49 (43%) in r²SCAN+rVV10, 0.33 (29%) in optB88-vdW and 0.29 (25%) in RPBE. In rev-vdW-DF2, all of them were too strong. RPBE's error is mostly that of NH₃ and two alkanes, which it binds too weakly or not at all. In rev-vdW-DF2, 7 differences between them of over 0.2 eV (0.61 on average) were 25% off, and 100% had the right sign. So rev-vdW-DF2 missed our pass mark (0.2 eV and 25%, with differences under 50% off and 85% right in sign). Trends between faces are barely tested. No measured case had a halogen, a precursor or a large ligand, or was on Mo or a compound.", "A random 75 early fragments were searched again, about three times as hard and from another seed. In rev-vdW-DF2 that found a state over 0.1 eV lower (3% of a mean formation energy) in 6 of them, by at most 0.8 eV. The larger ones among them had had about 50 to 65 starts on PET-MAD, where later ones have 112."], "first_starts_that_became_something_else_on_PET-MAD": {"SiH* + I*": 4, "H* + I* + Si*": 1}, "formation_energy_eV": {"reaction": "SiH4(g) + HI(g) → SiHI* + 2 H2(g)", "rev-vdW-DF2": -2.1, "r²SCAN+rVV10": -2.18, "optB88-vdW": -2.02, "RPBE": -1.32, "range": "0.86 eV, 45% of their mean size (0.16 eV without RPBE)", "signs": "agree"}, "in_rev-vdW-DF2": {"bonded": "Si to 2 Rh; I to 1 Si", "bonds_to_the_slab_Å": {"Si1–Rh(s)": [2.33, 2.33], "I3–Si(s)": [2.82]}, "own_bonds_Å": {"Si1–H2": 1.5, "Si1–I3": 2.64}, "bader_charge_e": 0.39, "bader_charges_e": {"Si1": 1.4, "H2": -0.63, "I3": -0.38}, "work_function_eV": {"clean": 4.84, "with_it": 4.7}, "d_band_centre_of_the_bonded_atoms_when_clean_eV": -2.06, "largest_move_of_a_slab_atom_Å": 0.13, "wavenumbers_cm-1": "30 41 86 207 250 347 495 665 2085", "poses_and_their_eV_above_it_on_the_structures_mesh": [["Si to 2 Rh; I to 1 Si", 0.0], ["Si to 2 Rh; I to 1 Rh", 0.06], ["Si to 2 Rh and 1 Si; I to 1 Si", 0.36], ["Si to 2 Rh and 1 Si; I to 1 Si", 0.39]], "structure_Å": "Si1 0.00 0.00 1.27; H2 0.52 0.92 2.33; I3 -0.05 -2.21 2.71; Rh(s) 1.08 -0.53 -0.72; Rh(s) -1.54 0.45 -0.43; Si(s) 0.83 -2.83 0.11"}, "run_times": ["a search for a fragment's poses with the learned potential PET-MAD (99 atoms): 205 s on 16 vCPUs (Intel Xeon).", "relaxations with a learned potential, and not DFT (99 atoms): 8 s on one shared H100.", "rev-vdW-DF2 relaxation of a slab, 6 runs (96 to 99 atoms): 34 to 181 s each on 16 vCPUs (AMD EPYC).", "rev-vdW-DF2 single point on a slab, with a search for lower electronic states, 4 runs (96 to 99 atoms): 20 to 713 s each on 16 vCPUs (AMD EPYC, Intel Xeon).", "r²SCAN+rVV10 single point on a slab, with a search for lower electronic states, 2 runs (96 to 99 atoms): 98 to 219 s each on 16 vCPUs (AMD EPYC, Intel Xeon).", "optB88-vdW single point on a slab, with a search for lower electronic states, 2 runs (96 to 99 atoms): 34 to 61 s each on 16 vCPUs (AMD EPYC, Intel Xeon).", "RPBE single point on a slab, with a search for lower electronic states, 2 runs (96 to 99 atoms): 19 to 41 s each on 16 vCPUs (AMD EPYC, Intel Xeon).", "rev-vdW-DF2 force constants of an adsorbate by finite differences in the DFT code (99 atoms): 748 s on 16 vCPUs (Intel Xeon)."]}